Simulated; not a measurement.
{"title": "Bi dissolved in TiB₂", "series": ["Bi in conducting borides, oxides and phosphides, on a metal's site", "Bi in conducting borides, oxides and phosphides, on a non-metal's site", "Guests in TiB₂, on the B site", "Guests in TiB₂, on the Ti site"], "method": "Plane-wave PAW DFT in our DFT code, in a neutral periodic cell of the ideal crystal, of fixed size, at 0 K, with no zero-point energy or spin–orbit coupling. The learned potential PET-OMat-S 1.0 proposed starting structures, and gives none of the values. r²SCAN relaxed them with quicker settings: a 2×2×2 k-mesh, a smearing of 0.2 eV, coarser grids, larger cores for a host's late metals, and plane waves that fade out around 390 eV. r²SCAN's energies are single points at those structures, on a 6×6×5 mesh (interpolated from a coarser one) with that cutoff at 390 eV and a search for lower electronic and magnetic states, and are extrapolated from a smearing of 0.1 eV to none. PBEsol, RPBE and optB86b-vdW gave single points on the coarse mesh, with spin only where r²SCAN has moments and with those structures stretched to each one's own lattice, and take r²SCAN's correction for the mesh.", "definitions": "A solution energy is that of putting one guest atom in the crystal, and is positive where that costs energy. The guest comes from rhombohedral Bi. A removed host atom goes to a reservoir at either of two limits. Each is where the host meets that pure element (hexagonal close-packed Ti; α-rhombohedral B) or, if that comes first, where the other element's vacancies cost nothing. Each method has its own limits, which are named as in r²SCAN. These are outer bounds, which ignore antisites, the host's other compounds and any that the guest would form. A relaxation volume is by how much the defect would swell the crystal at a fixed shape (which the bulk modulus also assumes), from the cell's pressure. The strain energy is roughly what that swelling would take off the solution energy, and hasn't been taken off. A route's highest saddle includes the making of any vacancy, and so is its activation energy in equilibrium, along its easiest direction. Routes and sites that aren't listed aren't compared, and may be lower.", "known_errors": "These solution energies haven't been checked against measurements. In compounds, activation energies were on average 51% off the measured ones, and 9 of 10 were too high. That misses our mark for the values. In tests, a final mesh 1.6 times as dense moved 9 solution energies by 0.03 eV on average (0.9% of their size, and 0.06 eV at most). Cells of twice the size moved 15 solution energies by 0.05 eV on average (1.4% of their size, and 0.19 eV at most). VASP in our DFT code's place moved 9 solution energies by 0.01 eV on average (0.3% of their size, and 0.03 eV at most).", "doubts": ["Some of these results are doubtful; see the notes after them."], "host": {"name": "TiB₂", "structure": "AlB₂ type", "space_group": "P6/mmm (191)", "r²SCAN lattice constants, Å": [3.025, 3.025, 3.222], "r²SCAN bulk modulus, GPa": 263, "supercell": "192 sites, at least 12.1 Å from their images", "formation energy, eV per atom": {"r²SCAN": -1.12, "PBEsol": -1.13, "RPBE": -1.04, "optB86b-vdW": -1.1}, "r²SCAN mean Bader charges, e": {"Ti": 1.54, "B": -0.77}, "r²SCAN chemical potentials, in eV from the pure elements'": {"Ti-rich": {"Ti": 0.0, "B": -1.68}, "B-rich": {"Ti": -3.36, "B": 0.0}}}, "sites": {"on the Ti site": {"solution energy, eV": {"against pure Ti": {"r²SCAN": 11.11, "PBEsol": 10.62, "RPBE": 10.27, "optB86b-vdW": 10.51}, "Ti-rich": {"r²SCAN": 11.11, "PBEsol": 10.62, "RPBE": 10.27, "optB86b-vdW": 10.51}, "B-rich": {"r²SCAN": 7.75, "PBEsol": 7.23, "RPBE": 7.16, "optB86b-vdW": 7.22}}, "agreement": "r²SCAN, PBEsol, RPBE and optB86b-vdW put its value against pure Ti from 10.27 to 11.11 eV, a spread of 8% of r²SCAN's value.", "in r²SCAN": {"guest's nearest atoms' distances, Å": {"B": [2.5, 2.5, 2.5, 2.5, 2.5, 2.5, 2.5, 2.5, 2.5, 2.5, 2.5, 2.5], "Ti": [3.04, 3.04, 3.04, 3.04, 3.05, 3.05]}, "guest's Bader charge, e": 1.01, "guest's Bader volume, Å³": 14.7, "guest's moment, μB": 0.0, "relaxation volume, Å³": 14.2, "those distances in the perfect crystal, Å": {"B": [2.38, 2.38, 2.38, 2.38, 2.38, 2.38, 2.38, 2.38, 2.38, 2.38, 2.38, 2.38], "Ti": [3.02, 3.02, 3.02, 3.02, 3.02, 3.02]}, "guest's distance from the site, Å": 0.0, "largest move of a host atom, Å": 0.14, "strain energy of the fixed cell, eV": 0.1, "atoms around the guest (x y z from it, Å)": "B 0.00 -1.79 1.74; B -1.55 0.90 -1.74; B -1.55 -0.89 1.75; B -1.55 -0.89 -1.75; B 0.00 -1.79 -1.75; B 1.55 -0.89 1.74; B -1.55 0.90 1.75; B 1.55 -0.89 -1.75; B 1.55 0.90 1.74; B 0.00 1.79 1.74; B 0.00 1.79 -1.75; B 1.55 0.90 -1.75; Ti -1.52 -2.64 0.00; Ti -3.04 0.00 0.00; Ti 1.52 -2.64 0.00; Ti -1.52 2.64 0.00; Ti 3.05 0.00 0.00; Ti 1.52 2.64 0.00; Ti 0.00 0.00 3.29; Ti 0.00 0.00 -3.29"}}, "on the B site": {"solution energy, eV": {"against pure B": {"r²SCAN": 12.4, "PBEsol": 11.97, "RPBE": 11.98, "optB86b-vdW": 11.96}, "Ti-rich": {"r²SCAN": 10.72, "PBEsol": 10.27, "RPBE": 10.43, "optB86b-vdW": 10.31}, "B-rich": {"r²SCAN": 12.4, "PBEsol": 11.97, "RPBE": 11.98, "optB86b-vdW": 11.96}}, "agreement": "r²SCAN, PBEsol, RPBE and optB86b-vdW put its value against pure B from 11.96 to 12.40 eV, a spread of 4% of r²SCAN's value.", "in r²SCAN": {"guest's nearest atoms' distances, Å": {"B": [2.1, 2.1, 2.1], "Ti": [2.56, 2.56, 2.56, 2.56, 2.56, 2.56]}, "guest's Bader charge, e": -0.76, "guest's Bader volume, Å³": 18.2, "guest's moment, μB": 0.0, "relaxation volume, Å³": 24.2, "those distances in the perfect crystal, Å": {"B": [1.75, 1.75, 1.75]}, "guest's distance from the site, Å": 0.0, "largest move of a host atom, Å": 0.35, "strain energy of the fixed cell, eV": 0.29, "atoms around the guest (x y z from it, Å)": "B 1.82 1.05 0.00; B 0.00 -2.10 0.00; B -1.82 1.05 0.00; Ti 1.63 -0.94 1.73; Ti 1.63 -0.94 -1.73; Ti 0.00 1.89 1.73; Ti -1.63 -0.94 1.73; Ti -1.63 -0.94 -1.73; Ti 0.00 1.89 -1.73; B 3.10 -0.01 0.00; B 1.56 -2.68 0.00; B 1.54 2.69 0.00; B -1.56 -2.68 0.00; B -1.54 2.69 0.00; B -3.10 -0.01 0.00; B 0.00 0.00 3.24; B 0.00 0.00 -3.24"}}}, "compared": {"Ti-rich": {"lowest of these sites": {"r²SCAN": "B site", "PBEsol": "B site", "RPBE": "Ti site", "optB86b-vdW": "B site"}, "each route's highest saddle over the guest on its lowest site, eV": {"by Ti vacancies": {"r²SCAN": 10.32, "PBEsol": 10.87, "RPBE": 9.57, "optB86b-vdW": 10.24}}}, "B-rich": {"lowest of these sites": {"r²SCAN": "Ti site", "PBEsol": "Ti site", "RPBE": "Ti site", "optB86b-vdW": "Ti site"}, "each route's highest saddle over the guest on its lowest site, eV": {"by Ti vacancies": {"r²SCAN": 6.56, "PBEsol": 7.13, "RPBE": 6.47, "optB86b-vdW": 6.75}}}}, "notes_on_the_results": {"doubts": ["The route by Ti vacancies has doubts, which its own record lists."]}, "run_times": ["r²SCAN relaxation of the perfect supercell, in our DFT code (192 atoms): 76 s on 16 vCPUs (AMD EPYC).", "r²SCAN single points at the full cutoff, on the fine mesh with a search for lower electronic states, and on the coarse mesh, in our DFT code (192 atoms): 831 s on 16 vCPUs (Intel Xeon).", "single points in PBEsol, RPBE, optB86b-vdW, in our DFT code (192 atoms): 170 s on 8 vCPUs (AMD EPYC).", "relaxations of a reference crystal or molecule in each functional, in our DFT code, 8 runs (2 to 36 atoms): 6 to 50 s each on 8 vCPUs (AMD EPYC, Intel Xeon 6975P-C).", "a search for single sites' forms with the learned potential PET-OMat-S 1.0, which only proposes structures, 2 runs (192 atoms): 105 to 120 s each on 4 vCPUs (AMD EPYC).", "r²SCAN relaxations of one site, in our DFT code, 2 runs (192 atoms): 115 to 126 s each on 8 vCPUs (AMD EPYC 9755).", "r²SCAN single points at the full cutoff, on the fine mesh with a search for lower electronic states, and on the coarse mesh, in our DFT code, 2 runs (192 atoms): 29 to 30 s each on one H100.", "single points in PBEsol, RPBE, optB86b-vdW, in our DFT code, 2 runs (192 atoms): 10 to 12 s each on one H100."]}